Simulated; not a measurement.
{"formula": "Sc2TaRu3", "space_group": "Cmmm", "property": "plasma frequency and Fermi velocity", "method": {"name": "r²SCAN", "program": "The DFT code and BoltzTraP2 26.3.1", "known_error": "In our tests on 28 metals, its plasma frequencies missed the measured ones by 13% in the median and were mostly too high, most of all in the magnets Fe and FeSn, at 1.7 and 2.6 times the measured."}, "notes": ["BoltzTraP2 interpolated the bands from 342 irreducible k-points. The sums over the Fermi surface are at 300 K, without spin–orbit coupling. The plasma frequency is Drude's, unscreened. All electrons are taken to have one mean free path λ, which isn't calculated. Correlations that make electrons heavier are left out."], "caution": "The crystal's structure or ground state is in some doubt; see the notes after the results.", "structure": {"cell": {"a": 4.519, "b": 13.48, "c": 3.165}, "sites": [["Sc", "4i", 0, 0.3323, 0], ["Ta", "2a", 0, 0, 0], ["Ru", "2c", 0.5, 0, 0.5], ["Ru", "4j", 0, 0.1588, 0.5]], "relaxed_in": "r²SCAN", "starting_structure": "a calculated one from the Alexandria database"}, "values": {"plasma_frequency_eV": 5.24, "rms_fermi_velocity_1e5_m_per_s": 7.85, "resistivity_times_mean_free_path_1e-16_ohm_m2": 14.4, "lowest_plasma_frequency_eV": 4.65, "highest_plasma_frequency_eV": 5.75, "resistivity_times_mean_free_path_along_best_axis_1e-16_ohm_m2": 11.7, "resistivity_times_mean_free_path_along_worst_axis_1e-16_ohm_m2": 18.4}, "ground_state": {"method": "r²SCAN", "program": "dft", "energy_above_hull_meV_per_atom": 6, "magnetic_order": "none"}, "notes_on_the_results": {"notes": ["The plasma frequency is 5.75 eV along c, 5.26 along a and 4.65 along b, with a root mean square of 5.24. On their own k-mesh, these sums have 0.27 states per eV and atom at the Fermi level.", "The resistivity times λ is 11.7 × 10⁻¹⁶ Ω m² along c, 14.5 along a and 18.4 along b, with a harmonic mean of 14.4.", "The remaining notes are on the crystal's structure and ground state.", "The crystal lies 6 meV per atom above another structure of this formula, one built by analogy with a form of Sc₂VRu₃, in space group Cmmm too but with its atoms arranged differently."]}, "run_times": {"this_property": ["r²SCAN single point with band energies, 2 runs (6 atoms, 432 k-points): 22 s (bands at 140 k-points) and 25 s (bands at 320 k-points) on 4 vCPUs (AMD EPYC).", "r²SCAN single point with band energies (6 atoms, 432 k-points, bands at 342 k-points): 9 s on 16 vCPUs (AMD EPYC).", "BoltzTraP2, band interpolation and Boltzmann transport, 2 runs (6 atoms, 6 bands): 13 s (140 irreducible k-points) and 14 s (342 irreducible k-points) on 4 vCPUs (AMD EPYC).", "Together these used 7.3 vCPU-minutes."]}}